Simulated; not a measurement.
{"formula": "Rh3AgZn4", "space_group": "P4/mmm", "property": "optical response and colour of a metal", "method": {"name": "r²SCAN", "program": "dft", "known_error": "In our tests on 21 metals, its reflectance near 633 nm missed the measured one by 4 percentage points in the median, but by 19 to 28 in copper, TiN and AuAl₂, and in an earlier test by 38 in VN."}, "notes": ["The spectrum is that of independent particles, without local fields or spin–orbit coupling. The free electrons' damping isn't calculated, but taken as 0.1 eV. The transitions between bands are smeared by 0.1 eV, and their lifetimes, which would smooth peaks and dips, are left out.", "A reflectance is a flat surface's at normal incidence, and the colour is that of its mirror reflection in daylight. They and ε are means over polarisations. The film is free-standing and has that mean ε, and the sunlight is AM1.5G. The sphere is far smaller than the wavelength, and a value for a range is a mean over photon energy.", "The lowest plasmon is taken as the first energy at which ε₁ rises through zero with an ε₂ under 2, or under 5 if that zero is sharp."], "caution": "The crystal's structure or ground state is in some doubt; see the notes after the results.", "values": {"unscreened_plasma_energy_of_free_electrons_eV": 5.37, "least_unscreened_plasma_energy_over_polarisations_eV": 4.41, "polarisation_of_plasmon_and_onset": "across c", "lowest_plasmon_eV": null, "interband_onset_eV": null, "reflectance_percent": {"450 nm": 53, "550 nm": 55, "633 nm": 56, "650 nm": 56}, "permittivity_at_633_nm": {"ε1": -3.3, "ε2": 18}, "interband_ε2": {"0.5 eV": 53, "0.75 eV": 28, "1 eV": 22, "1.25 eV": 23, "1.5 eV": 18, "2 eV": 17, "3 eV": 11, "5 eV": 6.8}, "plasmonic_quality_−ε1/ε2_at_633_nm": 0.19, "colour_CIELAB": {"L*": 79, "a*": -1, "b*": 2, "C*": 2}, "sunlight_absorbed_by_an_opaque_piece_percent": 38, "daylight_through_a_10_nm_film_percent": 27, "width_of_hyperbolic_range_eV": 0.0, "absorption_of_a_small_sphere_in_water_um2_per_um3": {"400 to 700 nm": 19, "700 to 1350 nm": 6.3}, "mean_interband_ε2_from_800_to_2500_nm": 27}, "structure": {"cell": {"a": 3.042, "c": 11.955}, "sites": [["Rh", "1a", 0, 0, 0], ["Rh", "2g", 0, 0, 0.2456], ["Ag", "1b", 0, 0, 0.5], ["Zn", "2h", 0.5, 0.5, 0.1206], ["Zn", "2h", 0.5, 0.5, 0.3582]], "relaxed_in": "r²SCAN", "starting_structure": "a calculated one from the Alexandria database"}, "ground_state": {"method": "r²SCAN", "program": "dft", "energy_above_hull_meV_per_atom": 26, "magnetic_order": "none"}, "notes_on_the_results": {"notes": ["The free electrons' plasma energy is 5.37 eV (5.8 across c and 4.4 along c). The plasmon is given for light polarised across c, where the crystal conducts best. That polarisation's ε₁ first rises through zero at 4.21 eV, but with an ε₂ of 5.2 that is too damped to count as a plasmon. That polarisation has no plasmon up to 24 eV.", "Up to 8 eV, the mean ε₂ of the transitions between bands has a local peak of 7.7 at 4.8 eV. For light polarised across c, the ε₂ of the transitions between bands is already over 1 at 0.3 eV, the lowest energy that is looked at, so no onset is given.", "At 633 nm, depending on the polarisation, it reflects 56% across c and 54% along c, a contrast of 2 points.", "Between 0.5 and 5 eV, a small sphere of it in water absorbs with its most prominent peak at 3.92 eV, where its cross-section for each volume is 56 μm² per μm³ and ε is −1.1 + 5.8i for the polarisation that absorbs most. The sphere's plasmon needs ε₁ near −3.5 and a small ε₂.", "From 4.74 eV to 6.25 eV, ε₁ is negative for one polarisation and positive for another, and that is the widest of several such stretches. But to count as hyperbolic it has to be larger in size than ε₂ in both, and no such range is 0.05 eV wide. Within that stretch it comes nearest at 5.73 eV, where ε is 1.3 + 6.3i across c and −1.2 + 5.7i along c.", "The remaining notes are on the crystal's structure and ground state.", "The crystal lies 26 meV per atom above another structure of this formula, one built by analogy with a form of MgRh₃Zn₄, in space group P4/mmm too but with its atoms arranged differently."]}, "run_times": {"this_property": ["r²SCAN single point with independent-particle optics (8 atoms, 588 k-points, 147-point k-mesh for the optics, 111 bands, k·p interpolation between the k-points): 62 s on 4 vCPUs (AMD EPYC)."]}}